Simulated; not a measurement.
{"formula": "PbFeO(BO3)", "space_group": "Pnma", "property": "orbital make-up of the electronic states", "method": {"name": "r²SCAN+U (U = 2.5 eV on Fe), with Löwdin's projections of the states", "program": "our DFT code", "known_error": "In our tests on eleven compounds of Cr to Ni, VASP's U, which acts on other orbitals than our DFT code's, gave the d states 1 to 9 points more of the valence edge, in one made the lowest empty state another band's, and moved the d states' centre up by up to 0.4 eV and the anion's p down by up to 0.6 in the five where those were compared, while another choice of orbitals often changes a share by 10 to 60% of itself."}, "notes": ["Our DFT code projects the states on free atoms' orbitals, made orthogonal by Löwdin's method, and our own script averages over energy, so counts and shares are approximate.", "A shell's centre is the mean energy of the middle 80% of its filled states, over all its element's atoms, and its marks are the means around their 10% and 90% points. Its count includes its share of the bonds, so a formally empty shell has one too.", "What a shell has below the lowest energy that is counted, as in the 2s bands of N, O and F, is left out, so its count can be short.", "Energies are from the valence-band top, and states are counted down to −12 eV, or −17 for Pb 6s. A shell may have gaps between its marks, so its centre is a mean and needn't be a level. Weight in a distant band can pull a mark far out, and the centre too.", "The U lowers the filled states of the shell that it acts on and raises the empty ones, so these figures depend on its size.", "The shares of the highest filled and the lowest empty state are means over any states that are degenerate with them. Those within 0.3 eV can differ, since a flatter band nearby can outweigh that state.", "The rest of the states lies in shells that aren't named, such as most elements' outer s, or in no orbital, as between the atoms. Most metals' empty p shells aren't projected on, so their neighbours' counts and shares take in part of that weight.", "These states are calculated without spin–orbit coupling, which would split Pb 6p.", "The remaining notes are on the crystal's structure and ground state.", "In our tests on oxides, the gap in r²SCAN with a U missed measured ones by 0.5 eV on average, and was about as often too wide as too narrow.", "r²SCAN+U can choose the wrong magnetic order, or give one to a crystal that really has none."], "structure": {"cell": {"a": 7.125, "b": 6.01, "c": 8.301}, "sites": [["Pb", "4c", 0.0704, 0.25, 0.3584], ["Fe", "4a", 0, 0, 0], ["B", "4c", 0.2801, 0.25, 0.7677], ["O", "4c", 0.1802, 0.25, 0.9098], ["O", "4c", 0.3981, 0.25, 0.382], ["O", "8d", 0.168, 0.5513, 0.1969]], "relaxed_in": "r²SCAN+U (U = 2.5 eV on Fe)", "starting_structure": "a measured one from the Crystallography Open Database"}, "values": {"filled_shells": {"Pb 6s": {"electrons_per_atom": 1.8, "centre_eV": -5.54, "lower_mark_eV": -8.0, "upper_mark_eV": -0.7}, "Pb 6p": {"electrons_per_atom": 1.0, "centre_eV": -2.83, "lower_mark_eV": -5.9, "upper_mark_eV": -0.7}, "Fe 3d": {"electrons_per_atom": 5.6, "centre_eV": -5.69, "lower_mark_eV": -7.4, "upper_mark_eV": -1.8}, "B 2p": {"electrons_per_atom": 1.0, "centre_eV": -4.65, "lower_mark_eV": -6.8, "upper_mark_eV": -2.9}, "O 2p": {"electrons_per_atom": 5.0, "centre_eV": -3.08, "lower_mark_eV": -6.6, "upper_mark_eV": -0.8}}, "shares_within_0.3_eV_of_the_valence_band_top_percent": {"O 2p": 72, "Fe 3d": 19, "Pb 6s": 3, "Pb 6p": 3, "the rest": 4}, "shares_within_0.3_eV_of_the_conduction_band_bottom_percent": {"Fe 3d": 89, "O 2p": 6, "Pb 6p": 3, "B 2p": 1, "the rest": 1}, "shares_of_the_highest_filled_state_percent": {"O 2p": 78, "Fe 3d": 16, "Pb 6p": 1, "Pb 6s": 1, "the rest": 4}, "shares_of_the_lowest_empty_state_percent": {"Fe 3d": 93, "O 2p": 3, "B 2p": 2, "Pb 6p": 1, "the rest": 1}}, "ground_state": {"method": "r²SCAN+U", "program": "our DFT code", "energy_above_hull_meV_per_atom": 0, "magnetic_order": "antiferromagnetic"}, "run_times": {"this_property": ["Our DFT code, r²SCAN+U single point with density of states (28 atoms, 48 k-points, 504-point k-mesh for the density of states, spin-polarised): 2.1 min on 16 vCPUs (AMD EPYC)."]}}